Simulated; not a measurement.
{"formula": "CuInS2", "space_group": "I-42d", "property": "relaxed structure and ground state", "method": {"name": "r²SCAN+D3", "program": "dft", "in_general": "The crystal is relaxed with density functional theory in a plane-wave PAW code, using r²SCAN+D3, with spin. That is r²SCAN, a meta-GGA functional, with the D3(BJ) correction for dispersion forces. DFT starts from a learned potential's guess (PET-MAD or PET-OMat) where that lies near the starting structure, and from the starting structure too where the guess goes far. A few collinear magnetic orders are tried wherever a moment survives, and the relaxation keeps the starting symmetry unless such an order lowers it. All this is at 0 K, for perfectly ordered crystals, without zero-point energy, spin–orbit coupling or a Hubbard U. D3 adds an attraction between pairs of atoms, whose strength goes by their elements and their numbers of neighbours. It is used with Becke–Johnson damping and without its three-body term. D4 has one, but its pair terms differ too, since they depend on charges and have other fitted numbers. In the binding between layers, chains or molecules, that difference outweighed the triples in about half of 38 crystals that we compared. For some elements the pairs' strength can change abruptly with the number of neighbours, which put steps of up to 75 meV per atom in the energies of their measured crystals as we scaled the cells. Such steps turned up with Cr, Mn, Fe, Co, Ni, Ge, Mo, Tc, Ru, Pd, In, Sn, W, Re, Tl and Pb, though seldom with some of them."}, "notes": ["The dispersion term of r²SCAN+D3 can change abruptly with an atom's number of neighbours. As we scaled measured crystals' cells, this put steps of up to 5 meV per atom in the energies of some with In. We didn't check this crystal or its elements' references for such a step. One could make its cell and energy wrong."], "structure": {"cell": {"a": 5.491, "c": 11.078}, "sites": [["Cu", "4a", 0, 0, 0], ["In", "4b", 0, 0, 0.5], ["S", "8d", 0.221, 0.25, 0.125]], "relaxed_in": "r²SCAN+D3", "starting_structure": "a measured one from the Crystallography Open Database", "before_relaxation": {"space_group": "I-42d", "cell": {"a": 5.523, "c": 11.12}, "sites": [["Cu", "4a", 0, 0, 0], ["In", "4b", 0, 0, 0.5], ["S", "8d", 0.214, 0.25, 0.125]]}}, "values": {"volume_Å3_per_atom": 20.88, "density_g_per_cm3": 4.82, "formation_energy_eV_per_atom": -0.63, "band_gap_eV": 0.41, "least_direct_gap_eV": 0.41, "magnetic_order": "none"}, "measured": ["Measured at an unlisted temperature: a = 5.523 Å and c = 11.120 Å (Brandt et al., Solid State Communications, 1973; COD 9009929). The relaxed volume is 1.5% smaller. In the measured cell, the relaxed fractional coordinates put every atom within 0.04 Å of its measured place."], "notes_on_the_results": {"notes": ["Relaxed CuInS₂: space group I-42d, 8 atoms in the primitive cell, 20.88 Å³ per atom, 4.82 g/cm³", "Neighbours: Cu has 4 S at 2.30 Å [CuS₄ tetrahedron]. In has 4 S at 2.48 Å [InS₄ tetrahedron]. S has 2 Cu at 2.30 Å and 2 In at 2.48 Å. The shortest Cu–In distance is 3.88 Å, Cu–Cu 3.90 Å and In–In 3.90 Å.", "Formation energy: −0.630 eV per atom, from fcc Cu (space group Fm-3m), fcc In (space group Fm-3m, not its usual form) and orthorhombic S₈ (space group Fddd).", "Magnetism: no moments survive from a start with parallel spins.", "Band gap (r²SCAN+D3): 0.41 eV, direct, at Γ."]}, "run_times": {"this_calculation": ["r²SCAN+D3 single point, 3 runs (8 atoms): from 7 s (256 k-points) to 23 s (75 k-points, spin-polarised) on 4 vCPUs, summing to 37 s.", "r²SCAN+D3 relaxation (8 atoms, 147 k-points, 5 steps): 25 s on 4 vCPUs (AMD EPYC).", "r²SCAN+D3 single point with band energies, 2 runs (8 atoms, 147 k-points): 5 s (bands at 3 k-points) and 20 s (bands at 90 k-points) on 4 vCPUs.", "s-dftd3, D3 dispersion energies at several volumes (8 atoms): 2 s on 4 vCPUs (AMD EPYC).", "Together these used 5.9 vCPU-minutes."]}}